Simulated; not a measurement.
{"property": "how strain changes a hop's barrier", "host": "zircon-type ZrSiO4", "formula": "ZrSiO4", "defect": "S on a site of O paired with a vacancy of O", "symbol": "S_O–v_O", "method": "Plane-wave PAW DFT, in a supercell of 180 sites with one k-point away from Γ, Gaussian smearing of 0.01 eV and no symmetry, at 0 K and without vibrations, dispersion or spin–orbit coupling. The starts are the lowest form and the highest saddle of the lowest path for long-range travel that a search with elastic bands had found in r²SCAN, without strain and with an older build. That path keeps the vacancy within 4.2 Å of the guest. r²SCAN relaxed the atoms to 0.005 eV/Å without strain, and to 0.01 at each strain of the series. The saddle, to twice those forces, came from a minimum-mode search that tested its curvature and order once but not its ends, and was mostly followed by relaxations across that mode and our own Newton steps along it. HSE06 and PBEsol each moved the atoms again, without strain. Each method has its own lattice and elastic constants, and its cutoff's middle is 570 eV in r²SCAN, 510 eV in HSE06 and 510 eV in PBEsol. Each relaxed cell was searched for lower electronic states. A strained one starts from the unstrained structure and magnetic order, so another form may come lower under strain. Dipoles come from the stress less the perfect supercell's, averaged over the defect's own symmetry. Charged formation energies have Kumagai and Oba's correction, with r²SCAN's static permittivity and its slope in the strain. Their dipoles take the band edge's own slope, in place of the program's estimated offset. A barrier is a plain difference of energies.", "known_error": "This kind missed its check against measurements. The main methods missed five measured migration volumes, all small, by 93% of their mean size on average. Only one was in a host with a gap, germanium, where r²SCAN has the right sign but over twice the size. No saddle's anisotropy was checked. A migration volume can depend on the supercell's size, mostly in oxides and Ge. In r²SCAN a larger supercell changed 13 of 77 migration volumes by over 10% and 0.5 Å³, with a median of 19% among those. Ten of them were among the 32 in oxides, and two among the five in Ge.", "definitions": "Strain and stress are positive in tension. The conventional cell's a lies along x and its b in the plane of x and y, and tensors are listed as xx, yy, zz, yz, xz and xy. The elastic dipole is minus the formation energy's slope in the strain, with the atoms' chemical potentials fixed. The relaxation volume is that energy's slope in the pressure, where 1 Å³ is 6.24 meV/GPa. It's the crystal's change of volume at a fixed number of sites. An atom's listed neighbours are only its nearest, and may leave out bonds that are over about a tenth longer. So these volumes and the series leave out the new site that a vacancy's atom may take elsewhere, which its formation volume and enthalpy would include. A charged defect's values depend on where its electrons go, and have the Fermi level tied to the valence band's top unless they name the conduction band. Where a strain splits either edge, dipoles and slopes take its mean. The barrier is the saddle's energy over the lowest form's, which needn't lie beside it, and leaves out the defect's formation. The migration dipole is the saddle's less the mean over the lowest form's orientations, and a positive migration volume means that pressure raises the barrier. Under biaxial strain the crystal is a film on the named plane with a free face, and under uniaxial stress a bar along the named direction with free sides, both by linear elasticity. Slopes are for the printed orientation under each equivalent plane or direction. The series takes at each sign the one that lowers the energy most, as if the defect could turn, and does so for the form and the saddle separately, so it gives the easiest copy of this hop, which needn't be enough for long-range travel. The barrier's slopes hold only while a strain splits the lowest form's orientations by less than kT.", "notes": ["This charge needn't be the stable one at a given Fermi level."], "host_crystal": {"space_group": "I4_1/amd", "a_b_c_Å": {"r²SCAN": [6.623, 6.623, 5.988], "HSE06": [6.616, 6.616, 5.966], "PBEsol": [6.616, 6.616, 5.976]}, "volume_per_atom_Å3": {"r²SCAN": 10.94, "HSE06": 10.88, "PBEsol": 10.9}, "bulk_modulus_GPa": {"r²SCAN": 223, "HSE06": 223, "PBEsol": 217}, "elastic_constants_in_r²SCAN_GPa": {"C11": 417, "C12": 66, "C13": 154, "C33": 480, "C44": 110, "C66": 49}, "band_gap_eV": {"r²SCAN": 5.24, "HSE06": 6.49, "PBEsol": 4.7}, "gap_under_pressure_meV_per_GPa": {"r²SCAN": 27.6, "HSE06": 27.5, "PBEsol": 25.8}}, "lowest_form": {"charge": 2, "net_spin_μB": 0, "structure_in_r²SCAN": {"point_group_within_0.1_Å": "1", "in_words": "One S has 1 Si at 2.02 Å, 1 Zr at 2.57 Å and 1 Zr at 2.78 Å, and lies 0.84 Å from a site of O, which in the perfect crystal has 3 neighbours at a mean 2.01 Å. A site of O, which in the perfect crystal has 3 neighbours at a mean 2.01 Å, is empty, with 2 Zr at 2.31 to 2.40 Å and 1 Si at 2.52 Å from its middle. The host's other largest moves are Si by 0.93 Å and O by 0.82 Å.", "nearest_atoms_Å": ["S 0.27 -0.57 -0.83", "Si 1.75 0.78 -0.66", "Zr -2.54 0.55 1.21", "Zr 1.07 0.57 2.83", "Zr 0.95 -2.89 -1.72", "Zr 0.75 0.63 -3.29", "O 2.74 0.50 -2.05"]}, "Bader_charges_and_volumes_in_r²SCAN": "S -1.32 e and 23.5 Å³; the perfect host's O -1.52 e and 13.3 Å³; the perfect host's Si +3.32 e and 2.8 Å³; the perfect host's Zr +2.77 e and 9.6 Å³", "elastic_dipole_eV": {"r²SCAN": [18.5, 11.7, 7.1, -2.9, 6.4, 1.6], "HSE06": [18.8, 11.2, 8.3, -2.8, 6.1, 1.6], "PBEsol": [15.9, 9.7, 7.2, -2.8, 5.8, 1.6]}, "relaxation_volume_Å3": {"r²SCAN": 9.6, "HSE06": 9.8, "PBEsol": 8.6}, "relaxation_volume_with_the_Fermi_level_at_the_conduction_band_Å3": {"r²SCAN": 18.5, "HSE06": 18.6, "PBEsol": 16.8}}, "saddle": {"charge": 2, "net_spin_μB": 0, "structure_in_r²SCAN": {"point_group_within_0.1_Å": "1", "in_words": "One S has 1 Si at 2.01 Å and 2 Zr at 2.40 to 2.53 Å, and lies 0.25 Å from a site of O, which in the perfect crystal has 3 neighbours at a mean 2.01 Å. One O lies between the sites, with 1 Si at 1.64 Å and 1 Zr at 2.11 Å. A site of O, which in the perfect crystal has 3 neighbours at a mean 2.01 Å, is empty, with 1 Si at 1.94 Å and 2 Zr at 2.29 to 2.40 Å from its middle. A site of O, which in the perfect crystal has 3 neighbours at a mean 2.01 Å, is empty, with 1 Si at 1.44 Å, 1 Zr at 2.29 Å and 1 Zr at 2.44 Å from its middle. The host's other largest moves are O by 0.69 Å, Si by 0.58 Å and Si by 0.35 Å.", "nearest_atoms_Å": ["S 1.79 -1.39 -0.91", "O -0.41 0.47 0.24", "Si 1.21 0.30 0.01", "O 2.24 0.24 1.25", "Si -1.62 -0.46 -1.59", "Zr -1.87 -0.22 1.60", "Zr -1.70 3.32 0.03", "Zr 1.55 -3.70 -1.54", "Zr 1.63 -0.09 3.17", "Zr 1.66 -0.09 -3.08"]}, "Bader_charges_and_volumes_in_r²SCAN": "S -1.27 e and 21.4 Å³; O -1.55 e and 14.9 Å³", "elastic_dipole_eV": {"r²SCAN": [6.4, 33.2, 20.0, 2.8, -3.4, 1.1], "HSE06": [7.6, 33.7, 21.7, 2.9, -2.9, 1.0], "PBEsol": [4.9, 29.4, 18.9, 2.1, -3.5, 1.0]}, "relaxation_volume_Å3": {"r²SCAN": 14.2, "HSE06": 15.0, "PBEsol": 13.0}, "relaxation_volume_with_the_Fermi_level_at_the_conduction_band_Å3": {"r²SCAN": 23.1, "HSE06": 23.8, "PBEsol": 21.2}}, "hop": {"largest_moves_between_its_ends": "O by (2.5, -0.1, -0.2) Å, O by (1.4, -0.7, 1.6) Å and Si by (1.0, -0.2, 0.4) Å", "barrier_eV": {"r²SCAN": 2.5, "HSE06": 2.54, "PBEsol": 2.38}, "migration_dipole_eV": {"r²SCAN": [-8.8, 18.1, 12.8, 2.8, -3.4, 1.1], "HSE06": [-7.4, 18.6, 13.4, 2.9, -2.9, 1.0], "PBEsol": [-7.8, 16.6, 11.7, 2.1, -3.5, 1.0]}, "migration_volume_Å3": {"r²SCAN": 4.6, "HSE06": 5.2, "PBEsol": 4.4}, "slopes_of_the_barrier": {"meV_per_%_of_biaxial_strain": {"(0 0 1)": {"r²SCAN": -11, "HSE06": -27, "PBEsol": -12}}, "meV_per_%_of_strain_under_uniaxial_stress": {"[1 0 0]": {"r²SCAN": 135, "HSE06": 123, "PBEsol": 123}, "[0 1 0]": {"r²SCAN": -146, "HSE06": -149, "PBEsol": -135}}}, "classical_rates_with_an_assumed_prefactor_of_1e13_per_s": {"at_400_°C": {"log10_of_hops_per_s": {"r²SCAN": -5.7, "HSE06": -6.0, "PBEsol": -4.8}, "factor_at_1_GPa_of_pressure": {"r²SCAN": 0.61, "HSE06": 0.57, "PBEsol": 0.62}, "range_of_the_methods_in_decades": 1.2}}}, "agreement_of_the_methods": "Each of the defect's volumes and slopes has 3 methods. Of the 8 that aren't close to zero, they agree on every sign, and their range is a median 12% of the largest size.", "series_in_r²SCAN": {"hydrostatic_pressure": {"volume_change_%": [-1.5, 0.0, 1.5], "pressure_GPa": [3.48, 0.0, -3.21], "lowest_form": {"mean_distance_from_S_to_its_1_nearest_Si_Å": [2.013, 2.019, 2.024], "mean_distance_from_an_empty_site_of_O_to_its_neighbours_Å": [2.385, 2.409, 2.433]}, "saddle": {"mean_distance_from_S_to_its_1_nearest_Si_Å": [2.002, 2.012, 2.023], "mean_distance_from_an_empty_site_of_O_to_its_neighbours_less_any_that_has_left_its_site_Å": [2.115, 2.133, 2.151]}, "barrier_eV": [2.588, 2.498, 2.396]}, "biaxial_strain_on_(0 0 1)": {"strain_%": [-2.0, -1.0, 0.0, 1.0, 2.0], "stress_GPa": [-8.51, -4.05, 0.0, 3.64, 6.89], "volume_change_per_unit_strain": 1.36, "lowest_form": {"mean_distance_from_S_to_its_1_nearest_Si_Å": [2.006, 2.012, 2.019, 2.025, 2.032], "mean_distance_from_an_empty_site_of_O_to_its_neighbours_Å": [2.369, 2.391, 2.409, 2.426, 2.441]}, "saddle": {"mean_distance_from_S_to_its_1_nearest_Si_Å": [1.996, 2.004, 2.012, 2.02, 2.028], "mean_distance_from_an_empty_site_of_O_to_its_neighbours_less_any_that_has_left_its_site_Å": [2.103, 2.117, 2.133, 2.147, 2.163]}, "barrier_eV": [2.48, 2.499, 2.498, 2.477, 2.438]}, "uniaxial_stress_along_[1 0 0]_unless_another_is_named": {"strain_%": [-1.0, 0.0, 1.0], "stress_GPa": [-3.81, 0.0, 3.53], "volume_change_per_unit_strain": 0.65, "lowest_form": {"direction": ["[0 1 0]", null, "[1 0 0]"], "mean_distance_from_S_to_its_1_nearest_Si_Å": [2.018, 2.019, 2.024], "mean_distance_from_an_empty_site_of_O_to_its_neighbours_Å": [2.418, 2.409, 2.434]}, "saddle": {"direction": ["[1 0 0]", null, "[0 1 0]"], "mean_distance_from_S_to_its_1_nearest_Si_Å": [2.006, 2.012, 2.014], "mean_distance_from_an_empty_site_of_O_to_its_neighbours_less_any_that_has_left_its_site_Å": [2.128, 2.133, 2.143]}, "barrier_eV": [2.388, 2.498, 2.389]}}, "run_times": ["r²SCAN relaxation and search for lower states of the perfect supercell, in the DFT code (180 atoms): 416 s on 8 vCPUs (AMD EPYC).", "r²SCAN relaxation and search for lower states, in the DFT code (179 atoms): 431 s on 8 vCPUs (AMD EPYC 9755).", "r²SCAN relaxations and searches for lower states under strain of the perfect supercell, in the DFT code, 4 runs (180 atoms): 612 to 976 s each on 8 vCPUs (AMD EPYC).", "r²SCAN relaxations and searches for lower states under strain, in the DFT code (179 atoms): 2,721 s on 8 vCPUs (AMD EPYC 9755).", "r²SCAN saddle search and search for lower states, in the DFT code (179 atoms): 1,260 s on 8 vCPUs (AMD EPYC 9755).", "r²SCAN saddle searches and searches for lower states under strain, in the DFT code (179 atoms): 2,922 s on 8 vCPUs (AMD EPYC 9755).", "HSE06 relaxation and search for lower states of the perfect supercell, in the DFT code (180 atoms): 40 s on one H100.", "HSE06 relaxation and search for lower states, in the DFT code (179 atoms): 37 s on one H100.", "HSE06 saddle search and search for lower states, in the DFT code (179 atoms): 42 s on one H100.", "PBEsol relaxation and search for lower states of the perfect supercell, in the DFT code (180 atoms): 130 s on 8 vCPUs (AMD EPYC).", "PBEsol relaxation and search for lower states, in the DFT code (179 atoms): 206 s on 8 vCPUs (AMD EPYC 9755).", "PBEsol saddle search and search for lower states, in the DFT code (179 atoms): 248 s on 8 vCPUs (AMD EPYC 9755)."]}